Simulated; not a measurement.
{"material": "amorphous Al₅₇Zn₁₉Na₁₄Si₁₀ oxide", "nominal_atomic_percent": {"Al": 24.62, "Na": 6.05, "O": 56.8, "Si": 4.32, "Zn": 8.21}, "how_its_cells_were_made": "The learned potential PET-MAD-S 1.6 cooled 6 melts of about 98 atoms (starting temperature 3400 to 3800 K) at 74 to 83 K/ps, with its pressure corrected to DFT's, to 45% of their starting temperature, and then to 300 K in a few ps. VASP, in r²SCAN+rVV10 without spin, then relaxed each glass's atoms and volume at 0 K. Springs kept the hot anions from pairing. So fast a quench leaves more disorder than a real glass has, and the composition may really crystallise or unmix.", "cell": "Number 1 of 6. One cell's values scatter about the glass's.", "atoms_in_the_cell": {"Al": 24, "Na": 6, "O": 55, "Si": 4, "Zn": 8}, "structure": {"method": "A learned potential's quench, last relaxed in r²SCAN+rVV10 by our DFT code.", "cubic_cell_side_angstrom": 10.485, "positions_angstrom": {"Al": [[0.34, 8.22, 1.7], [0.04, 4.62, 9.05], [4.82, 0.61, 6.73], [4.17, 4.87, 8.47], [1.28, 10.35, 10.47], [1.93, 6.14, 3.27], [8.02, 7.48, 5.99], [4.53, 7.16, 2.65], [7.37, 5.42, 8.34], [0.24, 5.18, 5.91], [8.5, 3.18, 4.74], [5.65, 2.02, 1.01], [6.41, 8.61, 8.17], [7.38, 2.34, 7.17], [7.94, 8.55, 0.38], [6.8, 5.72, 3.95], [3.77, 1.62, 9.31], [5.39, 6.75, 10.22], [0.14, 4.15, 1.58], [4.51, 4.1, 2.57], [10.12, 1.31, 8.55], [2.09, 9.92, 7.69], [2.5, 5.85, 0.63], [8.47, 10.46, 5.02]], "Na": [[9.74, 8.92, 8.44], [5.19, 8.79, 5.04], [0.53, 8.89, 5.22], [6.13, 1.81, 4.16], [3.31, 10.03, 2.65], [0.44, 1.69, 5.54]], "O": [[5.29, 5.64, 3.1], [10.18, 0.29, 9.94], [7.58, 9.67, 1.59], [6.97, 7.08, 0.4], [6.34, 3.52, 2.05], [5.86, 9.72, 6.97], [5.67, 2.13, 6.82], [4.16, 3.0, 1.2], [8.73, 9.05, 6.09], [0.61, 0.32, 7.36], [9.99, 0.18, 4.24], [4.13, 0.68, 5.11], [10.25, 7.84, 3.33], [2.4, 2.61, 5.85], [1.56, 5.86, 5.0], [3.24, 7.32, 3.83], [8.58, 2.53, 3.12], [3.51, 3.26, 8.68], [2.58, 8.42, 6.81], [5.33, 8.69, 2.71], [3.07, 5.93, 9.38], [4.22, 5.32, 6.76], [8.92, 5.35, 9.2], [7.33, 4.08, 7.28], [9.98, 3.73, 5.39], [8.1, 1.69, 5.65], [2.81, 4.9, 2.26], [7.02, 4.16, 4.7], [9.39, 6.37, 5.3], [7.57, 9.3, 9.32], [8.18, 6.12, 2.91], [8.38, 1.5, 8.29], [7.52, 1.9, 0.72], [4.32, 3.19, 4.13], [0.16, 5.32, 2.97], [1.06, 9.81, 1.65], [5.77, 5.3, 9.22], [0.34, 2.91, 8.63], [0.57, 2.51, 1.7], [3.48, 0.54, 7.89], [6.68, 7.08, 5.0], [7.39, 7.11, 7.63], [2.56, 1.06, 10.45], [5.03, 7.99, 9.04], [0.9, 4.92, 0.15], [9.54, 7.81, 0.56], [1.65, 7.06, 1.64], [2.35, 1.47, 3.4], [5.47, 0.72, 2.22], [0.81, 5.2, 7.55], [5.41, 1.35, 9.86], [8.89, 4.17, 1.15], [1.82, 9.12, 9.28], [6.99, 10.17, 4.1], [4.17, 6.74, 0.98]], "Si": [[9.58, 6.42, 3.61], [7.89, 3.05, 1.78], [6.39, 9.92, 2.62], [3.25, 2.01, 4.63]], "Zn": [[2.45, 2.28, 1.54], [3.09, 6.69, 5.87], [5.42, 4.0, 5.96], [1.93, 3.32, 7.51], [8.56, 5.99, 0.59], [7.35, 0.71, 9.71], [3.1, 7.76, 8.69], [0.21, 0.95, 2.73]]}}, "density": {"method": "The volume that VASP's r²SCAN+rVV10 gave after the learned potential's quench.", "known_error": "It was 4% from the measured density (root mean square) in 45 oxide glasses and dense films.", "g_per_cm3": 3.31}, "thermal_conductivity": {"method": "Calculated by the harmonic theory of Allen and Feldman, in r²SCAN+rVV10 without spin, by our plane-wave PAW DFT code. That relaxed the cell's atoms again at its volume, to 0.003 eV/Å, and found its force constants by perturbation theory, at 500 eV and Γ. They were interpolated to 4×4×4 wavevectors, with the long-ranged forces of the Born charges. A mode's diffusivity sums its couplings to the others by the heat flux, and we gave that sum's delta function a Gaussian's standard deviation of 1.3 meV, which is four spacings of the lower half of the modes. The modes have Bose–Einstein statistics, and the structure is frozen at every temperature. Anharmonicity, the long free paths of sound waves, any electrons' heat and a film's interfaces are left out.", "known_error": "It usually reads low, and it failed its check on films. For about 55 bulk oxide glasses at room temperature, it gave a median 0.8 of the measured value, and 0.65 to 1.1 for eight in ten. About a quarter of those were measured as diffusivities, which we multiplied by our own heat capacities. For 19 oxide and nitride films the median was 0.8 too, but that range was 0.5 to 1.6, and it predicted the changes between one laboratory's films no better than assuming none. In–Zn and In–Ga–Zn oxides read 0.45 to 0.75, and no oxide of Hf or Zr could be checked. Other temperatures are nearly unchecked, and the cold values can be much lower still, as Si₃N₄'s was at 100 K.", "at_300_k_w_per_m_k": 1.03, "along_x_y_and_z_at_300_k_w_per_m_k": [1.1, 0.998, 0.978], "by_temperature_w_per_m_k": {"100 K": 0.475, "150 K": 0.689, "200 K": 0.841, "250 K": 0.948, "300 K": 1.03, "400 K": 1.13, "500 K": 1.19, "600 K": 1.22}}, "dielectric_response": {"method": "Perturbation theory in r²SCAN+rVV10 by our DFT code, on a shifted 2×2×2 mesh, with the ions' part from the harmonic modes at Γ. One soft mode can dominate that part in a cell.", "known_error": "These weren't themselves checked against measurements. In 356 oxide cells both constants were a median 2% above those of a method in VASP, whose static constant erred by about 25% against measured oxides. That one was 1.6 to 1.8 times too high for five of nine films with much La or Zr, and only 0.4 to 0.6 of the four highest measured constants, those of Nb₂O₅, SrTa₂O₆, LaLuO₃ and a bismuth borate.", "electronic_dielectric_constant": 2.77, "static_dielectric_constant": 7.87, "mean_born_charges_e": {"Al": 2.65, "Na": 1.08, "O": -1.8, "Si": 3.09, "Zn": 2.05}}, "run_times": ["r²SCAN+rVV10 relaxation, perturbation theory with a field and Allen–Feldman sums in our DFT code (97 atoms): 382 s on 16 vCPUs (AMD EPYC)."]}